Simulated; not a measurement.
{"formula": "Cs4Th2(P2S6)3", "space_group": "P-1", "property": "band gap", "method": {"name": "HSE06, without phonons or spin–orbit coupling, but for the values that name the coupling", "program": "dft", "known_error": "In our tests on 150 semiconductors to which it gave 1 to 4 eV, HSE06 missed the measured gap by 0.3 eV on average, and was up to about 1 eV too narrow in ionic ones."}, "notes": ["The change that spin–orbit coupling makes to the gap is from HSE06 made self-consistent with it.", "Coordinates of k are in the reciprocal axes of the conventional cell."], "structure": {"cell": {"a": 12.304, "b": 12.456, "c": 12.501, "alpha": 114.53, "beta": 102.61, "gamma": 100.06}, "sites": [["Cs", "2i", 0.0994, 0.0662, 0.2596], ["Cs", "2i", 0.1247, 0.3523, 0.8961], ["Cs", "2i", 0.1681, 0.7294, 0.5538], ["Cs", "2i", 0.3515, 0.4269, 0.271], ["Th", "2i", 0.3528, 0.8205, 0.0027], ["Th", "2i", 0.3883, 0.2145, 0.6778], ["P", "2i", 0.2158, 0.0473, 0.9894], ["P", "2i", 0.2223, 0.3681, 0.5509], ["P", "2i", 0.2334, 0.6974, 0.1858], ["P", "2i", 0.2993, 0.5304, 0.7433], ["P", "2i", 0.3164, 0.0844, 0.8739], ["P", "2i", 0.3551, 0.8622, 0.3586], ["S", "2i", 0.1121, 0.1529, 0.0235], ["S", "2i", 0.1193, 0.4004, 0.4303], ["S", "2i", 0.1319, 0.5822, 0.2198], ["S", "2i", 0.1454, 0.8615, 0.8751], ["S", "2i", 0.1495, 0.2312, 0.5871], ["S", "2i", 0.155, 0.7725, 0.0863], ["S", "2i", 0.1718, 0.5811, 0.8108], ["S", "2i", 0.2027, 0.0549, 0.7136], ["S", "2i", 0.2637, 0.9674, 0.4465], ["S", "2i", 0.3377, 0.0718, 0.1414], ["S", "2i", 0.3548, 0.6321, 0.1089], ["S", "2i", 0.368, 0.3284, 0.5129], ["S", "2i", 0.3975, 0.4594, 0.8376], ["S", "2i", 0.3995, 0.6818, 0.7518], ["S", "2i", 0.4177, 0.97, 0.8629], ["S", "2i", 0.4266, 0.2586, 0.9503], ["S", "2i", 0.4442, 0.7863, 0.4492], ["S", "2i", 0.4647, 0.9395, 0.2892]], "relaxed_in": "r²SCAN+rVV10", "starting_structure": "a calculated one from the Materials Project"}, "values": {"band_gap_eV": 3.51, "gap_type": "indirect", "valence_top_at": "zone-boundary point k = (0, 0, 0.5)", "conduction_bottom_at": "zone-boundary point k = (0.5, −0.5, 0)", "least_direct_gap_eV": 3.55, "least_direct_gap_at": "Γ", "band_gap_with_spin_orbit_eV": 3.52, "least_direct_gap_with_spin_orbit_eV": 3.56}, "ground_state": {"method": "r²SCAN+rVV10", "program": "dft", "energy_above_hull_meV_per_atom": 0, "band_gap_eV": 2.72, "band_gap_with_spin_orbit_eV": 2.73, "magnetic_order": "none"}, "run_times": {"this_property": ["HSE06 single point with band energies, 2 runs (60 atoms, 8 k-points, bands at 3 k-points): 57 to 89 s each on 32 vCPUs (AMD EPYC).", "HSE06+SOC single point with band energies (60 atoms, 8 k-points, bands at 3 k-points): 16 min on 32 vCPUs (AMD EPYC).", "Together these used 9.8 vCPU-hours."]}}